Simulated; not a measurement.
{"formula": "Li2CePaSe4", "space_group": "P2/m", "property": "magnetic ground state among collinear orders", "method": {"name": "r²SCAN", "program": "dft", "known_error": "On compounds of Ce, Yb and the actinides in our tests, it told rightly whether a magnet has a net moment or is an antiferromagnet in 29 of 41, and gave moments to 30 of 43 that have no magnetic order. Its competing phases and elements may have used any of our builds. Put on one zero, their energies agreed within 0.13 meV per atom in nine of ten, but about one magnetic run in fifty ended in another state."}, "notes": ["The moments are spins alone, and a site's is that within a sphere whose radius is about 0.4 of its atom's shortest bond.", "The values with spin–orbit coupling rest on a further run, with no atom moved and the spins started along c. All the others leave it out. A small change in Ce's spin doesn't show that the coupling matters little.", "The polarisation is averaged over about 0.1 eV.", "Few compounds of Pa have been made, so a missing competing phase is likelier than usual.", "r²SCAN leaves the 4f electron of trivalent Ce at the Fermi level, which can make an insulator a metal. A partly filled 4f shell has several states in r²SCAN, and a calculation can end in one that is up to 0.1 eV per atom above the lowest.", "A partly filled 5f shell has several states in r²SCAN, and a calculation can end in one that is up to 0.1 eV per atom above the lowest, with another gap and another ranking of the magnetic orders.", "The moments on protactinium are the spins alone, without the orbital moment, which opposes the spin and is usually as large or larger. The real moments on protactinium, and their order, may be quite different, or they may vanish.", "r²SCAN can give a metal moments that are too large, or that the real one lacks, and can choose the wrong order.", "The moment on Ce is the spin alone, without the orbital moment, which opposes the spin and is usually larger."], "caution": "Some of these results are doubtful; see the notes after them.", "values": {"magnetic_order": "ferromagnetic", "kind_of_order_is_decided_in_this_method": false, "net_moment_μB_per_formula_unit": 3.0, "magnetisation_T": 0.18, "site_moments_μB": {"Ce": 1.12, "Pa": 1.3}, "spin_polarisation_at_fermi_level_percent": 89, "with_spin_orbit": {"sizes_of_spin_moments_μB": {"Ce": 1.1, "Pa": 1.21}, "net_spin_moment_μB_per_formula_unit": 2.87}, "without_it_on_the_same_k_points": {"sizes_of_spin_moments_μB": {"Ce": 1.11, "Pa": 1.31}, "net_spin_moment_μB_per_formula_unit": 2.97}, "list_of_orders": [{"order": "spins opposed in none of the Pa–Pa pairs at 4.14 Å, all at 7.01 Å and all of the Ce–Pa pairs at 4.17 Å", "energy_meV_per_magnetic_atom": -1.4}, {"order": "parallel spins", "energy_meV_per_magnetic_atom": 0}, {"order": "spins opposed in none of the Pa–Pa pairs at 4.14 Å, all at 7.01 Å and none of the Ce–Pa pairs at 4.17 Å", "energy_meV_per_magnetic_atom": 2.8}, {"order": "spins opposed in all of the Pa–Pa pairs at 4.14 Å, none at 7.01 Å and half of the Ce–Pa pairs at 4.17 Å", "energy_meV_per_magnetic_atom": 31}]}, "structure": {"cell": {"a": 6.994, "b": 4.123, "c": 7.26, "beta": 109.93}, "sites": [["Li", "1a", 0, 0, 0], ["Li", "1f", 0, 0.5, 0.5], ["Ce", "1e", 0.5, 0.5, 0], ["Pa", "1g", 0.5, 0, 0.5], ["Se", "2m", 0.2397, 0, 0.7367], ["Se", "2n", 0.2396, 0.5, 0.25]], "relaxed_in": "r²SCAN", "starting_structure": "a calculated one from the Alexandria database"}, "ground_state": {"method": "r²SCAN", "program": "dft", "energy_above_hull_meV_per_atom": 40}, "notes_on_the_results": {"notes": ["By their coarse meshes of k-points, the list's energies can be several meV off.", "The magnetic order is undecided, since the lowest states are too close to rank with confidence. One of them has opposed spins and no net moment, and the values are for another.", "This is the lowest state found from 11 collinear starts. The list's distances and energies, per Ce or Pa atom, are from rougher runs with fewer k-points, on the structure relaxed from parallel spins. With the two compared states relaxed and with the full k-points, the best other state (spins opposed in none of the Pa–Pa pairs at 4.14 Å, all at 7.01 Å and none of Ce–Pa at 4.17 Å) lies 0.9 meV per Ce or Pa atom higher. The list leaves out further states, from +28 up.", "The minority spin has a gap of 2.40 eV, with the Fermi level within 0.05 eV of its upper edge. r²SCAN puts the filled 5f levels of protactinium too high and the empty ones too low, which can close a gap, and then makes its magnetic order and spin polarisation unreliable.", "Spin–orbit coupling takes the ground state's density of states at the Fermi level from 0.26 to 0.44 per eV per atom."]}}